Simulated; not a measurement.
{"formula": "Sc4GeCl6", "space_group": "Pbam", "property": "band gap", "method": {"name": "HSE06, without phonons or spin–orbit coupling", "program": "dft", "known_error": "In our tests HSE06 closed several narrow gaps, of up to 0.3 eV, and an optical one of 0.75 eV. A zero can also be false where the real crystal has a lower symmetry."}, "notes": ["The calculation keeps the crystal's symmetry, so it could miss a gap that needs orbitals or charges to order, or atoms to pair."], "structure": {"cell": {"a": 11.996, "b": 12.689, "c": 3.692}, "sites": [["Sc", "4g", 0.1232, 0.1632, 0], ["Sc", "4h", 0.1237, 0.9164, 0.5], ["Ge", "2a", 0, 0, 0], ["Cl", "4g", 0.2534, 0.8338, 0], ["Cl", "4h", 0.0055, 0.2544, 0.5], ["Cl", "4h", 0.2474, 0.5879, 0.5]], "relaxed_in": "r²SCAN+rVV10", "starting_structure": "a guess, made by putting other elements into another crystal's structure, and relaxing or resizing it with learned potentials"}, "values": {"band_gap_eV": 0.0}, "ground_state": {"method": "r²SCAN+rVV10", "program": "dft", "energy_above_hull_meV_per_atom": 2, "band_gap_eV": 0.0, "magnetic_order": "none"}, "run_times": {"this_property": ["HSE06 single point with band energies (22 atoms, 32 k-points, bands at 6 k-points): 65 s on 32 vCPUs (Intel Xeon)."]}}